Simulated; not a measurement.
{"formula": "CaBeOsO5", "space_group": "C2/c", "property": "electric field gradients and quadrupole couplings", "method": {"name": "r²SCAN", "program": "dft", "known_error": "These runs use the DFT code's usual PAW data, as the ground state did."}, "notes": ["The gradients are for atoms at rest. Vzz is the tensor's principal value of largest size. A coupling is the size of eQVzz/h, for the isotope's tabulated quadrupole moment Q (Stone, IAEA, INDC(NDS)-0833, 2021). A site's number counts its element's sites in the structure's order.", "Spin–orbit coupling is left out, which can move the gradients at and beside Os. In our tests it moved some heavy elements' by next to nothing, and Bi's in Bi₂Se₃ by over half.", "We haven't compared a gradient at Os with measurement, so the known error doesn't cover it.", "The gradient at Os depends on how its open d shell is filled, which spin–orbit coupling, left out here, can change. In our tests on four salts of Fe with nearly degenerate d orbitals, the splittings were mostly 1.6 to 3 times too large.", "The remaining notes are on the crystal's structure and ground state.", "Without a U, r²SCAN can turn an insulating oxide or halide with moments into a metal.", "The magnetic orders were compared without spin–orbit coupling, which is strong on Os, and can change which is lowest.", "r²SCAN can give a metal moments that are too large, or that the real one lacks, and can choose the wrong order."], "caution": "Some of these results are doubtful; see the notes after them.", "structure": {"cell": {"a": 6.417, "b": 8.569, "c": 7.107, "beta": 114.65}, "sites": [["Ca", "4e", 0, 0.3393, 0.25], ["Be", "4e", 0, 0.69, 0.25], ["Os", "4a", 0, 0, 0], ["O", "4e", 0, 0.0737, 0.25], ["O", "8f", 0.1006, 0.2057, 0.6147], ["O", "8f", 0.1924, 0.4339, 0.9101]], "relaxed_in": "r²SCAN", "starting_structure": "a calculated one from the Alexandria database"}, "values": {"sites": {"Ca": {"Vzz_1e21_V_per_m2": 5.99, "asymmetry": 0.4, "isotope": "43Ca", "quadrupole_coupling_size_MHz": 5.91, "highest_NQR_line_MHz": 1.25}, "Be": {"Vzz_1e21_V_per_m2": 0.16, "asymmetry": 0.75, "isotope": "9Be", "quadrupole_coupling_size_MHz": 0.21, "highest_NQR_line_MHz": 0.114}, "Os": {"Vzz_1e21_V_per_m2": 10.7, "asymmetry": 0.85, "Vzz_axis": "at 46° to its shortest bond (to O)", "isotope": "189Os", "quadrupole_coupling_size_MHz": 222, "highest_NQR_line_MHz": 124}, "O1": {"Vzz_1e21_V_per_m2": 7.2, "asymmetry": 0.12, "isotope": "17O", "quadrupole_coupling_size_MHz": 4.46, "highest_NQR_line_MHz": 1.33}, "O2": {"Vzz_1e21_V_per_m2": 5.85, "asymmetry": 0.18, "isotope": "17O", "quadrupole_coupling_size_MHz": 3.62, "highest_NQR_line_MHz": 1.08}, "O3": {"Vzz_1e21_V_per_m2": 4.55, "asymmetry": 0.65, "isotope": "17O", "quadrupole_coupling_size_MHz": 2.82, "highest_NQR_line_MHz": 0.79}}}, "ground_state": {"method": "r²SCAN", "program": "dft", "energy_above_hull_meV_per_atom": 37, "magnetic_order": "antiferromagnetic", "kind_of_order_is_decided_in_this_method": false}, "notes_on_the_results": {"notes": ["By Löwdin's projections in the DFT code, Os's d orbitals hold 5.58 electrons, and dxy + dx²−y² − (dxz + dyz)/2 − dz² is +0.09, with z along the axis of Vzz. These counts move charge from anions to cations, so they compare only between sites with like neighbours, and to about 0.03 electron. A positive imbalance makes Vzz more positive, but uneven p orbitals, which aren't counted, often outweigh it.", "At Ca, Be, O1, O2 and O3, a coarser mesh of k-points may change the gradient by up to a quarter, or by 0.04 × 10²¹ V/m² where it is small.", "The gradients are those of the magnetic state, whose order, uneven filling of the orbitals or slight distortion can give a site a gradient or an asymmetry that the structure's symmetry forbids. Where it makes a site's atoms differ, the largest is given. Vzz runs from +0.13 to +0.16 at Be, from +5.59 to +5.85 at O2 and from +4.38 to +4.55 at O3. An NQR line leaves out the hyperfine field of that order, which would split it.", "Where the asymmetry is near 1, Vzz's sign and axis say little.", "The remaining notes are on the crystal's structure and ground state.", "The magnetic order is undecided, since the lowest states are too close to rank with confidence.", "In its magnetic order, a distortion shifts atoms by up to 0.02 Å, which is averaged out in the structure that is given."]}, "run_times": {"this_property": ["r²SCAN single point with electric field gradients (32 atoms, 288 k-points, spin-polarised): 2.3 min on 16 vCPUs (Intel Xeon).", "r²SCAN single point with electric field gradients on a coarser k-mesh as a check (32 atoms, 147 k-points, spin-polarised): 58 s on 16 vCPUs (Intel Xeon).", "r²SCAN single point (32 atoms, 288 k-points, spin-polarised): 2.5 min on 16 vCPUs (Intel Xeon).", "Together these used 93 vCPU-minutes."]}}